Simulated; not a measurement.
{"formula": "RbPdH", "space_group": "Cmcm", "property": "relaxed structure and formation energy", "method": {"name": "r²SCAN", "program": "dft", "known_error": "On compounds other than oxides and halides in our tests, it missed measured formation enthalpies by 0.06 eV per atom and volumes by 1.6% on average. Its competing phases and elements may have used any of our builds. Put on one zero, their energies agreed within 0.13 meV per atom in nine of ten, but about one magnetic run in fifty ended in another state."}, "notes": ["A learned potential took the relaxation's first steps, and DFT finished it. No distortion of lower symmetry was looked for, except any that an order of spins or orbitals brings, so the crystal may be unstable against one.", "The hull is built from a list of measured and predicted phases of these elements, in the same method. Most of those were relaxed by a learned potential and then loosely by DFT, which in a few left the potential's cell as it was.", "In our tests the cohesive energies of 22 transition metals missed by 0.4 eV per atom on average, and a compound carries its elements' errors in proportion.", "The formation energy leaves out zero-point energy, which matters with so much hydrogen.", "The formation energy is relative to bcc Rb, fcc Pd (ferromagnetic in r²SCAN, unlike the real metal; the moments lower that metal by about 10 meV per Pd atom) and H₂ molecules."], "structure": {"cell": {"a": 5.764, "b": 9.225, "c": 5.48}, "sites": [["Rb", "4c", 0, 0.3293, 0.25], ["Pd", "4a", 0, 0, 0], ["H", "4c", 0, 0.8851, 0.25]], "relaxed_in": "r²SCAN", "before_relaxation": {"source": "a guess, made by putting other elements into another crystal's structure, and relaxing or resizing it with learned potentials", "space_group": "Cmcm", "cell": {"a": 5.782, "b": 9.137, "c": 5.412}, "sites": [["Rb", "4c", 0, 0.334, 0.25], ["Pd", "4a", 0, 0, 0], ["H", "4c", 0, 0.8798, 0.25]]}}, "values": {"formation_energy_eV_per_atom": -0.259, "energy_above_hull_meV_per_atom": 0, "cohesive_energy_eV_per_atom": 2.65, "band_gap_eV": 1.07, "gap_is_direct": true, "least_direct_gap_eV": 1.07, "density_g_per_cm3": 4.4, "volume_Å3_per_atom": 24.28, "magnetic_order": "none", "dimensions_of_bonding": 3, "is_polar": false, "nearest_neighbours_Å": {"Pd–H": 1.73, "Rb–H": 2.93}, "neighbours": {"Rb": "4 H (2 at 2.93 and 2 at 3.38 Å) and 6 Pd (2 at 3.33 and 4 at 3.56 Å)", "Pd": "2 H at 1.73 Å (180° apart), 2 Pd at 2.74 Å (Pd–Pd–Pd 180°) and 6 Rb (2 at 3.33 and 4 at 3.56 Å)", "H": "2 Pd at 1.73 Å (105° apart) and 4 Rb (2 at 2.93 and 2 at 3.38 Å) [HPd₂Rb₄ octahedron, uneven bonds, angles 74 to 108°]"}, "lowest_mixture_of_other_formulas": [{"formula": "Rb2PdH2", "space_group": "I4/mmm", "share_of_atoms": 0.556, "formation_energy_eV_per_atom": -0.29, "structure_is_by_analogy": true}, {"formula": "RbPd2H", "space_group": "Fd-3m", "share_of_atoms": 0.444, "formation_energy_eV_per_atom": -0.202, "structure_is_from": "Alexandria"}], "energy_above_that_mixture_meV_per_atom": -9}, "notes_on_the_results": {"notes": ["Learned potentials relaxed some other structures of this formula and put them higher, and DFT didn't calculate them. The nearest is in space group Pmmm, and is estimated to lie about 120 meV per atom higher.", "The relaxed crystal is itself among the listed phases, one built by analogy with a form of CsPdH.", "No moments survive from a start with parallel spins.", "The band gap is direct, at the zone-boundary point k = (0.5, 0.5, 0). The valence bands are as high at Γ, to within 0.01 eV. Here k is in the reciprocal axes of the conventional cell.", "At its size, the gap in r²SCAN is typically 20 to 40% too narrow, by our tests, and can be under half the real one."]}, "run_times": {"relaxation_and_ground_state": ["The learned potential PET-MAD, first guess at the structure, which DFT may not use (6 atoms): 16 s on 4 vCPUs (Intel Xeon).", "r²SCAN single point, 2 runs (6 atoms): 4 s (72 k-points, spin-polarised) and 6 s (256 k-points) on 4 vCPUs (AMD EPYC).", "r²SCAN relaxation (6 atoms, 72 k-points, 5 steps): 10 s on 4 vCPUs (AMD EPYC).", "r²SCAN single point with band energies, 2 runs (6 atoms, 72 k-points): 4 s (bands at 20 k-points) and 5 s (bands at 76 k-points) on 4 vCPUs (AMD EPYC).", "Together these used 3.0 vCPU-minutes."]}}